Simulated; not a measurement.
{"formula": "Zn3InAlSe6", "space_group": "R3", "property": "band gap", "method": {"name": "HSE06, without phonons or spin–orbit coupling, but for the values that name the coupling", "program": "dft", "known_error": "In our tests on 150 semiconductors to which it gave 1 to 4 eV, HSE06 missed the measured gap by 0.3 eV on average, and was up to about 1 eV too narrow in ionic ones."}, "notes": ["In our tests on 16 gaps under 4 eV, HSE06 with the coupling was 0.2 eV narrower than measured on average, and it can be 1 eV narrower in an ionic crystal."], "structure": {"cell": {"a": 6.89, "c": 19.522}, "sites": [["Zn", "9b", 0.0061, 0.3109, 0], ["In", "3a", 0, 0, 0.5004], ["Al", "3a", 0, 0, 0.1647], ["Se", "3a", 0, 0, 0.2904], ["Se", "3a", 0, 0, 0.6331], ["Se", "3a", 0, 0, 0.9451], ["Se", "9b", 0.0075, 0.3601, 0.4586]], "relaxed_in": "r²SCAN+rVV10", "starting_structure": "a calculated one, made by putting other elements into a structure from the Materials Project or the Crystallography Open Database and relaxing it with the learned potential PET-OMat"}, "values": {"band_gap_eV": 2.35, "gap_type": "direct", "valence_top_at": "Γ", "conduction_bottom_at": "Γ", "least_direct_gap_eV": 2.35, "band_gap_with_spin_orbit_eV": 2.27}, "ground_state": {"method": "r²SCAN+rVV10", "program": "dft", "energy_above_hull_meV_per_atom": 20, "band_gap_eV": 1.85, "magnetic_order": "none"}, "notes_on_the_results": {"notes": ["The gap with spin–orbit coupling is HSE06's, less the 0.08 eV that the coupling takes from the gap in r²SCAN on this structure."]}, "run_times": {"this_property": ["HSE06 single point with band energies (11 atoms, 50 k-points, bands at 1 k-point): 45 s on 16 vCPUs (Intel Xeon).", "r²SCAN single point, 2 runs (11 atoms): 14 s (50 k-points) and 25 s (196 k-points) on 4 vCPUs (AMD EPYC).", "r²SCAN single point with band energies, 3 runs (11 atoms, 50 k-points): from 12 s (bands at 3 k-points) to 21 s (bands at 40 k-points) on 4 vCPUs (AMD EPYC), summing to 50 s.", "r²SCAN+SOC single point with band energies (11 atoms, 50 k-points, with a search for the band edges over many further k-points): 40 s on 16 vCPUs (AMD EPYC).", "Together these used 29 vCPU-minutes.", "Of these, the runs added for a study of the band edges with spin–orbit coupling (methods run: r²SCAN, r²SCAN+SOC) used 17 vCPU-minutes.", "A calculation may also rest on runs that weren't added for it."]}}